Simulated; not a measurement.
{"material": "I4/mcm Ni₂B(101) on Fm-3m PtSn₂(111)", "family": "joints between two conductors", "design": {"substrate": "PtSn2", "film": "Ni2B", "fit": 1}, "method": "One abrupt interface between two stoichiometric slabs in vacuum, at 0 K, with the film strained to the substrate. Indices are on the axes of each space group's standard setting. Each crystal was relaxed beforehand in r²SCAN+rVV10 in VASP. The learned potential PET-MAD ranked its faces and endings, and with D3 chose the arrangement, and but for magnetic metals and some other magnets set the film's thinning and inner displacements and each slab's far face, which DFT holds as they are. r²SCAN+rVV10 in our DFT code (PAW, 480 eV, dipole correction) relaxed up to 6 Å on each side of the interface, and the same atoms of each slab alone, for up to three pairs of endings. The values are those of the pair with the highest work of separation less the cost of its two cuts, which is the potential's less what the bare slabs gain in DFT.", "check_against_measurements": {"summary": "The works were compared with published values for 30 pairs. The 6 pairs of solid elements, whose values rest on estimated surface energies, were 0.27 J/m² off (root mean square), but the 24 of a metal on a carbide, nitride or boride, mostly measured as liquid drops and then raised by 28% (the median by which the solid metals' calculated surface energies exceed their liquids' measured surface tensions), were 1.3 J/m² too high on average, and their differences hardly beat predicting none (1.15 against 1.26 J/m²). The work functions of 41 faces, nearly all of elements, were 0.31 eV off, and 0.11 eV too low on average. Works between other compounds, and the distance, are unchecked. About a fifth of the library was added after this comparison: most of its magnets, ordered alloys and semimetals, every crystal of over 24 atoms, and those with Pr, Nd or a noble gas.", "properties": {"work of separation": {"bar": "missed, with an error in a change of 1.18 J/m², against a bar of 0.45 and 1.44 for predicting no change", "least_change_taken_as_resolved": "1.45 J/m²"}, "contact potential": {"bar": "missed, with an error in a change of 0.41 eV, against a bar of 0.30 and 0.82 for predicting no change", "least_change_taken_as_resolved": "0.45 eV"}}}, "warnings": ["Nothing tests how far the two crystals would react in time, or whether this interface could be grown. Other faces, endings or oxygen contents can give very different values."], "substrate": {"formula": "PtSn2", "space_group": "Fm-3m", "lattice_lengths_A": [6.455, 6.455, 6.455], "face": "(111)", "cells_in_the_ending": 1, "outer_planes_before_relaxing": "Sn, Pt at 0.9 Å, Sn at 1.9 Å", "on_the_relaxed_bare_face": "each element's outermost atom lies at a depth of 0.0 Å for Sn and 1.1 Å for Pt", "bare_work_function_eV": 4.34}, "film": {"formula": "Ni2B", "space_group": "I4/mcm", "lattice_lengths_A": [4.922, 4.922, 4.195], "face": "(101)", "cells_in_the_ending": 1, "outer_planes_before_relaxing": "NiB, Ni at 0.5 Å, NiB at 1.7 Å, Ni at 2.1 Å", "on_the_relaxed_bare_face": "each element's outermost atom lies at a depth of 0.0 Å for Ni and 0.3 Å for B", "note": "The lattice lengths are the unstrained crystal's, and the bare levels the strained film's.", "bare_work_function_eV": 5.01}, "fit": "7 cells of Ni₂B(101) on 6 of PtSn₂(111), with [1-3-1] along [1-21], in 108.3 Å² and 219 atoms; the film is strained by +1.1% and −3.9% in the plane and +1.8% along its normal", "values": {"work_of_separation_J_per_m2": 2.52, "shortest_distance_across_A": 2.39, "contact_potential_eV": 0.68}, "standard_errors": {}, "definitions": {"work_of_separation_J_per_m2": "The energy to part the interface into two relaxed slabs, with the film still strained.", "shortest_distance_across_A": "The shortest distance between an atom of the substrate and one of the film.", "contact_potential_eV": "The film's work function less the substrate's, on the bare faces that join."}, "search": ["the learned potential PET-MAD, with D3's dispersion, relaxed 32 placings, and has a work of separation of 2.64 J/m² for this one", "PtSn₂ ends, before relaxing and in one cell of its face, in Sn, Pt at 0.9 Å, Sn at 1.9 Å", "Ni₂B ends, before relaxing and in one cell of its face, in NiB, Ni at 0.5 Å, NiB at 1.7 Å, Ni at 2.1 Å"], "other_endings": [], "bonding": "shortest distance across 2.39 Å (Ni–Sn, the film's atom first); contacts within 1.17 times their covalent radii and 0.7 Å of both atoms' shortest: Ni–Sn 18.5 per nm² at 2.39–3.01 Å, B–Sn 1.8 per nm² at 2.50–2.58 Å, Ni–Pt 6.5 per nm² at 2.75–3.02 Å", "structure": {"cell_A": [[0.0, 7.906, 0.0], [-13.693, 0.0, 0.0], [0.0, 0.0, 38.4]], "symbols": "Sn Pt Sn Sn Pt Sn Sn Pt Sn Sn Pt Sn Sn Pt Sn Sn Pt Sn Sn Pt Sn Sn Pt Sn Sn Pt Sn Sn Pt Sn Sn Pt Sn Sn Pt Sn Sn Pt Sn Sn Pt Sn Sn Pt Sn Sn Pt Sn Sn Pt Sn Sn Pt Sn Sn Pt Sn Sn Pt Sn Sn Pt Sn Sn Pt Sn Sn Pt Sn Sn Pt Sn Ni B Ni Ni B Ni Ni B Ni Ni B Ni Ni B Ni Ni B Ni Ni B Ni Ni B Ni Ni B Ni Ni B Ni Ni B Ni Ni B Ni Ni B Ni Ni B Ni Ni B Ni Ni B Ni Ni B Ni Ni B Ni Ni B Ni Ni B Ni Ni B Ni Ni B Ni Ni B Ni Ni B Ni Ni B Ni Ni B Ni Ni B Ni Ni B Ni Ni B Ni Ni B Ni Ni B Ni Ni B Ni Ni B Ni Ni B Ni Ni B Ni Ni B Ni Ni B Ni Ni B Ni Ni B Ni Ni B Ni Ni B Ni Ni B Ni Ni B Ni Ni B Ni Ni B Ni Ni B Ni Ni B Ni Ni B Ni Ni B Ni", "substrate_atoms": 72, "positions_from_the_learned_potential_A": [[-9.13, 2.62, 6.77], [-9.13, 7.9, 7.88], [-6.84, 1.31, 8.65], [-9.13, 7.9, 10.58], [-6.85, 1.32, 11.5], [-9.13, 2.64, 12.43], [-6.85, 1.32, 14.29], [-9.12, 2.63, 15.18], [-9.12, 7.89, 16.06], [-9.08, 2.58, 17.94], [-9.1, 7.83, 18.75], [-6.91, 1.13, 19.92], [-11.41, 6.58, 6.77], [-11.41, 3.94, 7.88], [-9.13, 5.26, 8.65], [-11.41, 3.95, 10.58], [-9.13, 5.27, 11.5], [-11.41, 6.59, 12.43], [-9.13, 5.27, 14.29], [-11.43, 6.59, 15.2], [-11.42, 3.93, 16.09], [-11.4, 6.56, 17.96], [-11.38, 3.89, 18.77], [-9.12, 5.19, 19.76], [-4.57, 2.62, 6.77], [-4.56, 7.9, 7.88], [-2.28, 1.31, 8.65], [-4.56, 7.9, 10.58], [-2.28, 1.32, 11.5], [-4.56, 2.64, 12.43], [-2.28, 1.32, 14.29], [-4.54, 2.64, 15.23], [-4.55, 0.01, 16.18], [-4.6, 2.67, 18.01], [-4.62, 0.04, 18.98], [-2.53, 1.5, 20.01], [-6.85, 6.58, 6.77], [-6.85, 3.94, 7.88], [-4.56, 5.26, 8.65], [-6.85, 3.95, 10.58], [-4.56, 5.27, 11.5], [-6.85, 6.59, 12.43], [-4.56, 5.27, 14.29], [-6.83, 6.59, 15.19], [-6.84, 3.95, 16.1], [-6.81, 6.56, 17.95], [-6.88, 3.94, 18.84], [-4.73, 5.19, 20.02], [-0.0, 2.62, 6.77], [-13.69, 7.9, 7.88], [-11.41, 1.31, 8.65], [-0.0, 7.9, 10.58], [-11.41, 1.32, 11.5], [-13.69, 2.64, 12.43], [-11.41, 1.32, 14.29], [-0.03, 2.64, 15.25], [-0.02, 0.01, 16.21], [-0.05, 2.64, 18.08], [-0.03, 0.04, 18.99], [-11.3, 1.28, 19.73], [-2.28, 6.58, 6.77], [-2.28, 3.94, 7.88], [-13.69, 5.26, 8.65], [-2.28, 3.95, 10.58], [-13.69, 5.27, 11.5], [-2.28, 6.59, 12.43], [-13.69, 5.27, 14.29], [-2.28, 6.59, 15.27], [-2.29, 3.99, 16.25], [-2.32, 6.67, 18.13], [-2.31, 4.08, 19.07], [-13.61, 5.34, 19.78], [-10.82, 6.38, 31.63], [-8.95, 7.42, 31.39], [-10.35, 0.98, 31.22], [-8.24, 1.02, 30.12], [-7.74, 6.94, 29.87], [-9.8, 6.88, 29.56], [-10.24, 0.94, 28.45], [-12.31, 0.85, 28.22], [-7.88, 0.02, 27.96], [-9.67, 6.87, 26.86], [-11.1, 0.38, 26.59], [-9.26, 1.43, 26.35], [-7.72, 0.03, 25.21], [-9.81, 7.84, 25.0], [-11.25, 1.38, 24.73], [-9.1, 1.42, 23.67], [-8.58, 7.39, 23.32], [-10.69, 7.33, 23.14], [-11.1, 1.42, 22.1], [-7.38, 6.9, 21.87], [-8.83, 0.45, 21.45], [-1.03, 5.25, 31.63], [-12.87, 6.29, 31.39], [-0.57, 7.76, 31.22], [-12.15, 7.79, 30.12], [-11.66, 5.81, 29.87], [-0.02, 5.75, 29.56], [-0.46, 7.72, 28.45], [-2.53, 7.63, 28.22], [-11.79, 6.8, 27.96], [-13.58, 5.74, 26.86], [-1.32, 7.16, 26.59], [-13.17, 0.3, 26.35], [-11.66, 6.79, 25.24], [-0.05, 6.72, 24.99], [-1.48, 0.25, 24.7], [-13.04, 0.3, 23.66], [-12.51, 6.28, 23.34], [-0.91, 6.24, 23.09], [-1.25, 0.3, 21.78], [-11.24, 5.81, 21.93], [-12.63, 7.26, 21.45], [-4.95, 4.12, 31.63], [-3.09, 5.16, 31.39], [-4.48, 6.63, 31.22], [-2.37, 6.66, 30.12], [-1.87, 4.68, 29.87], [-3.93, 4.62, 29.56], [-4.38, 6.59, 28.45], [-6.45, 6.5, 28.22], [-2.01, 5.67, 27.96], [-3.8, 4.61, 26.86], [-5.23, 6.03, 26.59], [-3.39, 7.08, 26.35], [-1.88, 5.66, 25.21], [-3.96, 5.58, 24.98], [-5.37, 7.02, 24.7], [-3.25, 7.03, 23.63], [-2.72, 5.08, 23.23], [-4.79, 5.06, 23.03], [-5.27, 7.07, 21.7], [-1.43, 4.67, 21.89], [-2.81, 6.12, 21.4], [-8.86, 2.99, 31.63], [-7.0, 4.03, 31.39], [-8.4, 5.5, 31.22], [-6.28, 5.54, 30.12], [-5.79, 3.55, 29.87], [-7.84, 3.49, 29.56], [-8.29, 5.46, 28.45], [-10.36, 5.37, 28.22], [-5.92, 4.54, 27.96], [-7.71, 3.48, 26.86], [-9.14, 4.9, 26.59], [-7.3, 5.95, 26.35], [-5.77, 4.54, 25.2], [-7.85, 4.46, 24.99], [-9.28, 5.9, 24.72], [-7.14, 5.92, 23.63], [-6.62, 3.97, 23.28], [-8.71, 3.93, 23.11], [-9.19, 5.93, 22.06], [-5.4, 3.49, 21.87], [-6.87, 4.96, 21.43], [-12.77, 1.86, 31.63], [-10.91, 2.9, 31.39], [-12.31, 4.37, 31.22], [-10.19, 4.41, 30.12], [-9.7, 2.42, 29.87], [-11.75, 2.36, 29.56], [-12.2, 4.33, 28.45], [-0.58, 4.24, 28.22], [-9.83, 3.41, 27.96], [-11.62, 2.35, 26.86], [-13.06, 3.77, 26.59], [-11.21, 4.82, 26.35], [-9.69, 3.41, 25.23], [-11.78, 3.33, 25.01], [-13.22, 4.77, 24.72], [-11.07, 4.81, 23.68], [-10.54, 2.89, 23.35], [-12.65, 2.82, 23.13], [-13.03, 4.8, 22.06], [-9.31, 2.41, 21.92], [-10.72, 3.86, 21.44], [-2.99, 0.73, 31.63], [-1.13, 1.77, 31.39], [-2.53, 3.24, 31.22], [-0.41, 3.28, 30.12], [-13.61, 1.29, 29.87], [-1.97, 1.23, 29.56], [-2.42, 3.2, 28.45], [-4.49, 3.11, 28.22], [-0.05, 2.28, 27.96], [-1.84, 1.22, 26.86], [-3.27, 2.64, 26.59], [-1.43, 3.69, 26.35], [-13.63, 2.27, 25.23], [-2.01, 2.2, 24.98], [-3.44, 3.63, 24.69], [-1.3, 3.68, 23.65], [-0.77, 1.72, 23.26], [-2.82, 1.68, 23.05], [-3.28, 3.67, 21.71], [-13.15, 1.29, 21.88], [-0.87, 2.78, 21.45], [-6.9, 7.5, 31.63], [-5.04, 0.64, 31.39], [-6.44, 2.11, 31.22], [-4.32, 2.15, 30.12], [-3.83, 0.16, 29.87], [-5.89, 0.1, 29.56], [-6.33, 2.07, 28.45], [-8.4, 1.98, 28.22], [-3.97, 1.15, 27.96], [-5.75, 0.09, 26.86], [-7.19, 1.51, 26.59], [-5.34, 2.56, 26.35], [-3.83, 1.15, 25.2], [-5.9, 1.06, 24.98], [-7.31, 2.51, 24.71], [-5.19, 2.51, 23.62], [-4.67, 0.54, 23.25], [-6.74, 0.52, 23.05], [-7.23, 2.55, 21.91], [-3.41, 0.09, 21.89], [-4.81, 1.56, 21.42]], "relaxed_positions_A": [[-9.13, 2.62, 6.77], [-9.13, 7.9, 7.88], [-6.84, 1.31, 8.65], [-9.13, 7.9, 10.58], [-6.85, 1.32, 11.5], [-9.13, 2.64, 12.43], [-6.85, 1.32, 14.29], [-9.13, 2.63, 15.18], [-9.12, 7.88, 16.1], [-9.06, 2.57, 17.96], [-9.09, 7.81, 18.79], [-6.9, 1.1, 19.98], [-11.41, 6.58, 6.77], [-11.41, 3.94, 7.88], [-9.13, 5.26, 8.65], [-11.41, 3.95, 10.58], [-9.13, 5.27, 11.5], [-11.41, 6.59, 12.43], [-9.13, 5.27, 14.29], [-11.43, 6.58, 15.21], [-11.43, 3.9, 16.14], [-11.36, 6.52, 17.98], [-11.37, 3.85, 18.81], [-9.09, 5.14, 19.81], [-4.57, 2.62, 6.77], [-4.56, 7.9, 7.88], [-2.28, 1.31, 8.65], [-4.56, 7.9, 10.58], [-2.28, 1.32, 11.5], [-4.56, 2.64, 12.43], [-2.28, 1.32, 14.29], [-4.54, 2.64, 15.22], [-4.54, -0.0, 16.21], [-4.59, 2.67, 18.02], [-4.61, 0.05, 18.96], [-2.59, 1.53, 20.12], [-6.85, 6.58, 6.77], [-6.85, 3.94, 7.88], [-4.56, 5.26, 8.65], [-6.85, 3.95, 10.58], [-4.56, 5.27, 11.5], [-6.85, 6.59, 12.43], [-4.56, 5.27, 14.29], [-6.82, 6.59, 15.19], [-6.84, 3.94, 16.13], [-6.8, 6.55, 17.97], [-6.85, 3.93, 18.84], [-4.73, 5.16, 20.09], [-0.0, 2.62, 6.77], [-13.69, 7.9, 7.88], [-11.41, 1.31, 8.65], [-0.0, 7.9, 10.58], [-11.41, 1.32, 11.5], [-13.69, 2.64, 12.43], [-11.41, 1.32, 14.29], [-0.03, 2.63, 15.25], [-0.02, -0.02, 16.23], [-0.05, 2.59, 18.11], [0.05, -0.03, 18.95], [-11.29, 1.23, 19.76], [-2.28, 6.58, 6.77], [-2.28, 3.94, 7.88], [-13.69, 5.26, 8.65], [-2.28, 3.95, 10.58], [-13.69, 5.27, 11.5], [-2.28, 6.59, 12.43], [-13.69, 5.27, 14.29], [-2.28, 6.59, 15.26], [-2.27, 3.99, 16.28], [-2.31, 6.68, 18.17], [-2.28, 4.06, 19.03], [-13.59, 5.29, 19.81], [-10.8, 6.39, 31.68], [-8.94, 7.44, 31.45], [-10.34, 1.0, 31.27], [-8.23, 1.04, 30.18], [-7.73, 6.96, 29.93], [-9.79, 6.9, 29.62], [-10.23, 0.96, 28.51], [-12.3, 0.87, 28.28], [-7.87, 0.04, 28.01], [-9.65, 6.88, 26.92], [-11.09, 0.4, 26.64], [-9.24, 1.45, 26.4], [-7.73, 0.03, 25.27], [-9.82, 7.85, 25.06], [-11.25, 1.38, 24.77], [-9.11, 1.42, 23.7], [-8.59, 7.39, 23.39], [-10.7, 7.32, 23.18], [-11.11, 1.42, 22.13], [-7.39, 6.9, 21.92], [-8.85, 0.44, 21.49], [-1.02, 5.26, 31.68], [-12.86, 6.31, 31.45], [-0.56, 7.78, 31.27], [-12.14, 7.81, 30.18], [-11.64, 5.83, 29.93], [-0.01, 5.77, 29.62], [-0.45, 7.73, 28.51], [-2.52, 7.65, 28.28], [-11.78, 6.82, 28.01], [-13.57, 5.75, 26.92], [-1.31, 7.18, 26.64], [-13.16, 0.32, 26.4], [-11.66, 6.8, 25.29], [-0.06, 6.73, 25.04], [-1.48, 0.26, 24.75], [-13.04, 0.3, 23.7], [-12.52, 6.28, 23.39], [-0.92, 6.23, 23.13], [-1.26, 0.3, 21.84], [-11.25, 5.81, 21.97], [-12.64, 7.25, 21.49], [-4.94, 4.13, 31.68], [-3.07, 5.18, 31.45], [-4.47, 6.65, 31.27], [-2.36, 6.68, 30.18], [-1.86, 4.7, 29.93], [-3.92, 4.64, 29.62], [-4.36, 6.6, 28.51], [-6.43, 6.52, 28.28], [-2.0, 5.69, 28.01], [-3.79, 4.63, 26.92], [-5.22, 6.05, 26.64], [-3.38, 7.09, 26.4], [-1.88, 5.67, 25.27], [-3.97, 5.59, 25.04], [-5.38, 7.03, 24.76], [-3.26, 7.04, 23.7], [-2.73, 5.09, 23.33], [-4.8, 5.06, 23.1], [-5.29, 7.06, 21.76], [-1.45, 4.67, 21.94], [-2.85, 6.11, 21.5], [-8.85, 3.01, 31.68], [-6.99, 4.05, 31.45], [-8.38, 5.52, 31.27], [-6.27, 5.55, 30.18], [-5.77, 3.57, 29.93], [-7.83, 3.51, 29.62], [-8.28, 5.47, 28.51], [-10.35, 5.39, 28.28], [-5.91, 4.56, 28.01], [-7.7, 3.5, 26.92], [-9.13, 4.92, 26.64], [-7.29, 5.96, 26.4], [-5.78, 4.54, 25.25], [-7.86, 4.46, 25.05], [-9.28, 5.9, 24.77], [-7.15, 5.92, 23.68], [-6.63, 3.98, 23.35], [-8.72, 3.92, 23.17], [-9.2, 5.93, 22.09], [-5.42, 3.49, 21.93], [-6.89, 4.94, 21.48], [-12.76, 1.88, 31.68], [-10.9, 2.92, 31.45], [-12.3, 4.39, 31.27], [-10.18, 4.42, 30.18], [-9.69, 2.44, 29.93], [-11.74, 2.38, 29.62], [-12.19, 4.35, 28.51], [-0.57, 4.26, 28.28], [-9.82, 3.43, 28.01], [-11.61, 2.37, 26.92], [-13.04, 3.79, 26.64], [-11.2, 4.84, 26.4], [-9.7, 3.42, 25.29], [-11.79, 3.34, 25.06], [-13.22, 4.78, 24.77], [-11.07, 4.81, 23.72], [-10.55, 2.89, 23.41], [-12.66, 2.81, 23.18], [-13.03, 4.8, 22.1], [-9.32, 2.41, 21.97], [-10.73, 3.85, 21.49], [-2.98, 0.75, 31.68], [-1.12, 1.79, 31.45], [-2.52, 3.26, 31.27], [-0.4, 3.29, 30.18], [-13.6, 1.31, 29.93], [-1.96, 1.25, 29.62], [-2.41, 3.22, 28.51], [-4.48, 3.13, 28.28], [-0.04, 2.3, 28.01], [-1.83, 1.24, 26.92], [-3.26, 2.66, 26.64], [-1.42, 3.71, 26.4], [-13.63, 2.28, 25.28], [-2.02, 2.21, 25.04], [-3.44, 3.64, 24.75], [-1.31, 3.68, 23.7], [-0.78, 1.72, 23.33], [-2.84, 1.67, 23.1], [-3.29, 3.67, 21.77], [-13.18, 1.29, 21.94], [-0.88, 2.77, 21.51], [-6.89, 7.52, 31.68], [-5.03, 0.66, 31.45], [-6.43, 2.13, 31.27], [-4.31, 2.17, 30.18], [-3.82, 0.18, 29.93], [-5.87, 0.12, 29.62], [-6.32, 2.09, 28.51], [-8.39, 2.0, 28.28], [-3.95, 1.17, 28.01], [-5.74, 0.11, 26.92], [-7.18, 1.53, 26.64], [-5.33, 2.58, 26.4], [-3.83, 1.15, 25.25], [-5.91, 1.07, 25.04], [-7.32, 2.51, 24.76], [-5.2, 2.52, 23.68], [-4.68, 0.55, 23.33], [-6.75, 0.52, 23.12], [-7.25, 2.54, 21.97], [-3.44, 0.08, 21.96], [-4.85, 1.57, 21.5]], "largest_force_eV_per_A": 0.031}, "run_times": ["structure search with the learned potential PET-MAD and D3 (219 atoms): 268 s on 16 vCPUs (Intel Xeon).", "r²SCAN+rVV10 relaxation of a slab in our DFT code, 3 runs (72 to 219 atoms): 88 to 950 s each on 16 vCPUs (AMD EPYC).", "r²SCAN+rVV10 single point of a slab in our DFT code, 3 runs (72 to 219 atoms): 68 to 640 s each on 16 vCPUs (AMD EPYC)."]}